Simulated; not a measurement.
{"formula": "ThB4O8", "space_group": "C2/c", "property": "dielectric response", "method": {"name": "r²SCAN perturbation theory, at 0 K", "program": "dft", "known_error": "In our tests against measurements, in r²SCAN, electronic permittivities of main-group and closed-shell compounds were typically 4% too high (65 crystals), and static ones under 20 were 4% off (85, mostly measured at room temperature)."}, "notes": ["The indices and the reflectance, at normal incidence, hold well below the gap and above the vibrations, and the polarisability is by Clausius and Mossotti's relation. A single permittivity is a mean over directions, and the single index and the reflectance follow from the mean electronic permittivity. The principal indices are listed lowest first, and the birefringence is their spread.", "Tensors have x along a and y in the plane of a and b, and a Born tensor is that of the atom at its site's listed position, with a row for each direction of the field. An element's sites are numbered in the structure's order.", "The listed frequencies are harmonic, at Γ and transverse, with each degenerate set given once. Stability away from Γ wasn't calculated.", "The values leave out spin–orbit coupling.", "The remaining notes are on the crystal's structure and ground state.", "The gap in r²SCAN is typically 20 to 30% too narrow, by our tests."], "values": {"static_permittivity": 13.0, "electronic_permittivity": 3.58, "ionic_permittivity": 9.43, "refractive_index": 1.89, "principal_refractive_indices": [1.87, 1.898, 1.907], "birefringence": 0.037, "reflectance_below_the_gap": 0.095, "electronic_polarisability_Å3_per_formula_unit": 12.4, "static_permittivity_tensor": [[11.1, 0, -1.7], [0, 14.3, 0], [-1.7, 0, 13.6]], "electronic_permittivity_tensor": [[3.5, 0, 0], [0, 3.6, 0], [0, 0, 3.64]], "born_charges_e": [{"site": "Th", "mean": 5.49, "tensor": [[5.04, 0, -0.52], [0, 5.41, 0], [-0.24, 0, 6.01]]}, {"site": "B1", "mean": 2.5, "tensor": [[2.49, -0.16, 0.22], [0.17, 2.49, 0.08], [0.15, 0.07, 2.51]]}, {"site": "B2", "mean": 2.71, "tensor": [[2.98, -0.14, 0.15], [0.01, 2.51, -0.06], [-0.1, 0, 2.63]]}, {"site": "O1", "mean": -2.22, "tensor": [[-2.31, -0.21, 0.52], [-0.33, -2.05, -0.19], [0.49, -0.33, -2.28]]}, {"site": "O2", "mean": -1.94, "tensor": [[-2.4, -0.09, 0.56], [-0.16, -1.44, -0.2], [0.63, -0.26, -1.99]]}, {"site": "O3", "mean": -1.9, "tensor": [[-1.39, 0.03, -0.44], [-0.01, -2.22, 0.32], [-0.44, 0.34, -2.07]]}, {"site": "O4", "mean": -1.89, "tensor": [[-1.89, -0.37, -0.76], [-0.33, -1.99, 0.2], [-0.61, 0.25, -1.8]]}], "infrared_active_frequencies_cm-1": [123, 131, 211, 217, 252, 330, 351, 377, 405, 405, 410, 470, 486, 528, 550, 613, 641, 664, 699, 740, 745, 782, 822, 829, 845, 913, 914, 966, 976, 1003, 1036, 1039, 1076, 1114, 1130, 1189], "permittivity_that_each_adds": [2.45, 2.46, 1.2, 0.15, 0.24, 0.13, 0.08, 0.0, 0.01, 0.2, 0.1, 0.03, 0.01, 0.09, 0.05, 0.04, 0.01, 0.0, 0.26, 0.02, 0.0, 0.22, 0.0, 0.35, 0.0, 0.0, 0.48, 0.06, 0.07, 0.23, 0.13, 0.06, 0.04, 0.17, 0.01, 0.03], "other_optical_frequencies_cm-1": [82, 95, 146, 193, 211, 228, 236, 301, 334, 338, 367, 400, 416, 426, 473, 524, 537, 549, 569, 579, 655, 693, 722, 745, 806, 824, 831, 874, 900, 956, 968, 984, 1001, 1011, 1033, 1063, 1118, 1181, 1192], "highest_polar_longitudinal_frequency_cm-1": 1273}, "structure": {"cell": {"a": 16.124, "b": 4.202, "c": 7.317, "beta": 114.66}, "sites": [["Th", "4e", 0, 0.1904, 0.25], ["B", "8f", 0.1413, 0.3104, 0.9924], ["B", "8f", 0.196, 0.1977, 0.7046], ["O", "8f", 0.0523, 0.237, 0.9873], ["O", "8f", 0.133, 0.1973, 0.798], ["O", "8f", 0.1572, 0.3504, 0.5109], ["O", "8f", 0.2161, 0.1444, 0.1676]], "relaxed_in": "r²SCAN", "starting_structure": "a calculated one from the Materials Project"}, "ground_state": {"method": "r²SCAN", "program": "dft", "energy_above_hull_meV_per_atom": 0, "magnetic_order": "none"}, "notes_on_the_results": {"notes": ["Of the 9.43 that the ions add to the mean permittivity, 2.46 comes from the vibration at 131 cm⁻¹ (kinetic energy 44% O, 41% Th and 15% B), 2.45 from that at 123 cm⁻¹ (46% O, 40% Th and 14% B) and 1.20 from that at 211 cm⁻¹ (52% O and 39% Th). The polar vibrations' mean frequency, weighted by what each adds and taken over inverse squares, is 165 cm⁻¹.", "The lowest optical vibration's kinetic energy is 99% Th, and the highest one's 64% B and 36% O.", "The structure's symmetry forbids piezoelectricity."]}, "run_times": {"this_property": ["r²SCAN DFPT Γ-point phonons, permittivity and Born charges with their ground state (26 atoms, 48 k-points, further k-points of its own for the field's response): 41 s on 16 vCPUs (AMD EPYC)."]}}